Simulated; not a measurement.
{"formula": "MnTiMoO6", "space_group": "P4_2nm", "property": "lattice thermal conductivity", "of": {"temperature_K": 300}, "method": {"name": "harmonic phonons by finite displacements in r²SCAN+U", "program": "Our DFT code for the forces and phonopy 4.13 for the interpolation, with our own scripts for the force constants and sums", "known_error": "In our tests of r²SCAN, 11 of 136 crystals with a measured structure had an imaginary mode, and in 7 crystals whose lowest mode was at 20i to 73i cm⁻¹, VASP's lay within 9 cm⁻¹ of it."}, "notes": ["The remaining notes are on the crystal's structure and ground state.", "The gap in r²SCAN+U may be too narrow, but a U on Mo or W can also open a gap in a crystal that is really a metal.", "r²SCAN+U can choose the wrong magnetic order, or give one to a crystal that really has none."], "caution": "Some of these results are doubtful; see the notes after them.", "structure": {"cell": {"a": 4.548, "c": 9.254}, "sites": [["Mn", "2a", 0, 0, 0], ["Ti", "2a", 0, 0, 0.338], ["Mo", "2a", 0, 0, 0.667], ["O", "4c", 0.1992, 0.1992, 0.4973], ["O", "4c", 0.2013, 0.2013, 0.8267], ["O", "4c", 0.2049, 0.2049, 0.173]], "relaxed_in": "r²SCAN+U (U = 1.7 eV on Mn, 1.4 eV on Ti and 2.7 eV on Mo)", "starting_structure": "a calculated one from the Alexandria database"}, "values": {"conductivity_W_per_m_K": null}, "ground_state": {"method": "r²SCAN+U", "program": "our DFT code", "energy_above_hull_meV_per_atom": 62, "magnetic_order": "ferromagnetic"}, "notes_on_the_results": {"notes": ["No conductivity was calculated, since the Boltzmann equation needs every phonon to be real.", "There are imaginary modes at 6 of the 6 wavevectors that were calculated. The lowest calculated mode is 163i cm⁻¹ at Γ. It has 90% of its kinetic energy on O. O moves furthest. So the crystal would distort at 0 K, unless zero-point motion prevents it. Heat can make such a structure stable, which harmonic phonons can't show."]}, "run_times": {"this_property": ["Our DFT code, r²SCAN+U single point, 74 runs (spin-polarised): from 39 s (18 atoms, 512 k-points) to 7.8 min (36 atoms, 256 k-points) on 16 vCPUs, summing to 3.9 h.", "Our DFT code, PBEsol+U single point, 6 runs (18 atoms, spin-polarised): from 12 s (32 k-points, light settings) to 62 s (256 k-points) on 4 vCPUs (Intel Xeon), summing to 3.0 min.", "Our DFT code, PBEsol+U search for the lowest filling of the orbitals, 2 runs (18 atoms, 16 k-points, spin-polarised, light settings): 15 to 69 s each on 4 vCPUs (Intel Xeon).", "Our DFT code, PBEsol+U relaxation (18 atoms, 100 k-points, spin-polarised, 6 steps): 11 s on 16 vCPUs (AMD EPYC).", "Our DFT code, PBEsol+U single point with band energies (18 atoms, 192 k-points, bands at 73 k-points, spin-polarised): 22 s on 16 vCPUs (AMD EPYC).", "Our DFT code, PBEsol+U single point with band energies (18 atoms, 192 k-points, bands at 6 k-points, spin-polarised): 41 s on 4 vCPUs (Intel Xeon).", "Our DFT code, PBEsol+U DFPT permittivity and Born charges with their ground state (18 atoms, 192 k-points, further k-points of its own for the field's response, spin-polarised): 64 s on 16 vCPUs (AMD EPYC).", "phonopy, phonon spectrum and thermal properties from given force constants (18 atoms): 5 s on 4 vCPUs (Intel Xeon).", "phonopy, phonon density of states from given force constants (18 atoms): 2 s on 4 vCPUs (Intel Xeon).", "Together these used 63 vCPU-hours."]}}